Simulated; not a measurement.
{"formula": "Mn5Si2", "space_group": "P4_12_12", "property": "surface energy and work function", "of": {"face": "(0 0 1)", "terminations": ["Si (out of MnSi), with 2 Mn at 0.38 Å, MnSi at 0.57 Å, MnSi at 0.95 Å, 2 Mn at 1.16 Å, MnSi at 1.50 Å and 2 Mn at 1.83 Å beneath it as cut", "Mn (out of MnSi), with 2 Mn at 0.36 Å, MnSi at 0.69 Å and 2 Mn at 1.04 Å beneath it as cut"]}, "method": {"name": "r²SCAN on a slab", "program": "dft", "known_error": "In our r²SCAN tests on four faces of Fe and Ni, work functions were 0.25 to 1.0 eV too low, and Fe's mean surface energy matched measurement; other magnets' are untested."}, "notes": ["The slab was started in the crystal's magnetic order, and no other was tried at the face.", "The surface stress is rough: in our test on one face of a metal, it went from 0.8 to 1.9 N/m with the mesh and the thickness.", "The moments are sizes, for each element's outermost atoms, however deep those lie. Each is within a sphere whose radius is about 0.4 of its atom's shortest bond, so a change in that bond at the face changes the value by that alone.", "The cut shares one plane's atoms unevenly between the two sides, and a face that ends in a whole plane can have very different values.", "The cut breaks 31.1 Mn–Mn (2.54 to 3.17 Å), 28.6 Mn–Si (2.38 to 2.95 Å) and 1.2 Si–Si (2.66 Å) bonds per nm², for the two new faces together.", "The slab's two sides differ, so its energy and stress are their means, and any pair of numbers is in the order of the terminations.", "The slab is bare and stoichiometric. A learned potential (PET-OMat) chose its cut and starting positions, from which r²SCAN relaxed it, with its middle held. A reconstruction may have been missed, and no other thickness was tried.", "The remaining notes are on the crystal's structure and ground state.", "r²SCAN can give a metal moments that are too large, or that the real one lacks, and can choose the wrong order.", "r²SCAN's large moments on Mn made several metals' volumes over 5% too large in our tests."], "caution": "The crystal's structure or ground state is in some doubt; see the notes after the results.", "values": {"mean_surface_energy_J_per_m2": 1.74, "work_function_eV": [4.43, 4.04], "mean_tensile_surface_stress_averaged_over_directions_N_per_m": 0.3, "outer_atoms_move_out_from_slab_middle_A": [{"Si": -0.18}, {"Mn": 0.22}], "moment_within_spheres_of_topmost_atoms_μB": [{"Mn": 3.64}, {"Mn": 3.95}], "their_moment_within_spheres_in_the_crystal_μB": [{"Mn": {"least": 2.7, "greatest": 3.27}}, {"Mn": 1.36}]}, "structure": {"cell": {"a": 8.961, "c": 8.917}, "sites": [["Mn", "4a", 0.05, 0.05, 0], ["Mn", "4a", 0.3569, 0.3569, 0], ["Mn", "8b", 0.0112, 0.6008, 0.829], ["Mn", "8b", 0.0468, 0.1256, 0.2873], ["Mn", "8b", 0.0783, 0.315, 0.8334], ["Mn", "8b", 0.1766, 0.7752, 0.601], ["Si", "8b", 0.029, 0.2306, 0.542], ["Si", "8b", 0.1069, 0.3076, 0.1066]], "relaxed_in": "r²SCAN", "starting_structure": "a measured one from the Crystallography Open Database", "slab": {"atoms": 112, "thickness_A": 17.8, "surface_cell": {"a": 8.96, "b": 8.96, "gamma": 90.0}}}, "ground_state": {"method": "r²SCAN", "program": "dft", "energy_above_hull_meV_per_atom": 74, "magnetic_order": "ferrimagnetic", "kind_of_order_is_decided_in_this_method": false}, "notes_on_the_results": {"notes": ["Another cut of this face gives 1.75 J/m², as the mean of its two sides.", "The remaining notes are on the crystal's structure and ground state.", "The magnetic order is undecided, since the lowest states are too close to rank with confidence.", "A non-collinear magnetic order, of which none was calculated, is likely to be lower.", "In its magnetic order, a distortion shifts atoms by up to 0.06 Å, which is averaged out in the structure that is given."]}, "run_times": {"this_property": ["The learned potential PET-OMat, first guess at the structure, which DFT may not use (56 atoms): 12 s on 4 vCPUs (AMD EPYC).", "The learned potential PET-OMat, screening and relaxations of candidate slabs, 6 runs: from 7 s (at most 96 atoms) to 2.9 min (at most 118 atoms, 5 faces) on 16 vCPUs, summing to 6.4 min.", "r²SCAN relaxation in a fixed cell, 2 runs (112 atoms, spin-polarised, cell with vacuum): 11 min (25 k-points, 6 steps) and 33 min (15 k-points, 13 steps) on 16 vCPUs (AMD EPYC).", "r²SCAN relaxation in a fixed cell, 2 runs (112 atoms, 25 k-points, spin-polarised, cell with vacuum, 6 steps): 9.6 to 11 min each on 32 vCPUs (AMD EPYC).", "r²SCAN single point, 5 runs (spin-polarised): from 5.8 min (56 atoms, 392 k-points) to 13 min (112 atoms, 49 k-points, cell with vacuum) on 16 vCPUs, summing to 50 min.", "r²SCAN single point, 2 runs (112 atoms, 49 k-points, spin-polarised, cell with vacuum): 13 to 17 min each on 32 vCPUs (Intel Xeon).", "Together these used 54 vCPU-hours.", "These runs were for 4 cuts of its faces together."]}}